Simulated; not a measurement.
{"property": "XPS core-level shifts at a defect", "host": "bulk hexagonal BN", "formula": "BN", "space_group": "P6_3/mmc", "defect": "Si on a site of B next to an interstitial H", "symbol": "Si_B–H_i(0)", "charge": 0, "series": ["Core-level shifts of Si in bulk hexagonal BN", "Core-level shifts of the host's atoms around a guest on a site of B next to an interstitial H in bulk hexagonal BN"], "method": "Every value is calculated by DFT, and not measured, in the plane-wave PAW program VASP 6.6.1. The cell has 168 sites, on the measured lattice (Wyckoff, Crystal Structures, volume 1, 1963), with one mean-value k-point, a cutoff of 410 eV and the PAW files B_GW, H, N and Si_GW. The start is the lowest state of this charge in an earlier search of many sites, shapes and spins, in r²SCAN and HSE06. Its relaxation is in the meta-GGA r²SCAN, as a closed shell. That state's bonds, charges and core levels are used to choose at most three atoms, within 5.5 Å of the defect. On that structure, r²SCAN, the screened hybrid HSE06 and the GGA PBEsol give each one's binding energy as the difference of two total energies (ΔSCF), without and with a whole core hole. Its electron leaves the cell, the valence electrons relax, and the atoms and the other core electrons are held. The hole has no spin, and there is no spin–orbit coupling. Such an energy holds a constant of the PAW file, so only its shift is given, from a reference in the same supercell. Our own code aligns each cell with the perfect one by its far atoms' core levels, and takes out the potential of a charged defect's images, as Kumagai and Oba's point charges (Phys. Rev. B 89, 195205) in the crystal's calculated static permittivity. Bader charges are from critic2, with the smooth valence density summed in the whole density's basins, so they can differ from all-electron ones. The warm-ups start from neutral atoms' density, which in a charged cell draws a harmless warning from VASP's mixer (BRMIX).", "definitions": "A positive shift is to a higher binding energy. It's that between two peaks of one sample, with one Fermi level, in the limit of few defects. A defect that moves the Fermi level also moves all the peaks together, which isn't counted. A charged defect's own potential is counted, with no screening by free carriers or by a nearby defect of the other sign. The initial-state part is from the Kohn–Sham core level in the ground state, and the screening part is the rest, which is negative where the electrons screen the hole better than at the reference. The final state is the one that an SCF with a closed shell reached, and there are no satellites, widths or intensities. Few atoms lie beside a dilute defect, so a shift doesn't show that its peak could be seen. A small v is a vacancy.", "lab_check": "This method missed its lab check, whose mark was a mean miss of 25%. On 36 shifts of a host's atom with one or two known bonds changed, r²SCAN's mean miss was 0.63 eV, or 56% of the measured shifts' mean size (59% in HSE06 and 52% in PBEsol). Of the 34 that were measured at 0.3 eV or more, it gave 33 the right sign and 1 almost no shift, but it gave the smaller shift of Si–H in silicon the wrong sign. All are lines of O, C, Si, Ge or As, so no metal's line was checked, and none was measured at a lone defect in a bulk crystal. They are of the same bond at a surface, at an interface or in a film, where its strain, screening and charge differ. Our shift was too large in 13 of the 14 where our defect was charged (mostly O–H), and too small in 15 of the 22 where it was neutral. On 6 shifts between two forms of a guest, mostly in heavily doped or implanted samples, r²SCAN's mean miss was 2.55 eV (89%), with every sign right. Most of that miss is from two shifts in SiO₂ between forms of opposite charge, which it made about 2.5 times too large.", "known_error": "In our tests in r²SCAN, a cell about twice as large moved 35 shifts at 16 charged defects by a mean 0.02 eV (1.5% of their mean size) and at most 0.08, and 12 shifts at 6 neutral ones by a mean 0.04 eV (6%) and at most 0.15, at a deep defect in silicon. A cutoff of 600 eV with harder PAW files for the light elements moved 20 shifts by a mean 0.01 eV (0.7%). Like atoms' core levels in the perfect cells differ by up to 0.04 eV, and mostly by under 0.01, so a shift of under 0.1 eV means little. Searching 61 defects again, with three times the random moves, found a lower state at 7 of their 183 stable charges (4%).", "notes": ["H has no core level.", "In our tests on a few gas molecules, the frozen core of this PAW file for Si made Si 2p shifts about 10% larger than all-electron ΔSCF's in PySCF with bonds to F or Cl, and about 20% with bonds to O."], "lines": [{"line": "Si 2p", "atom": "Si2", "which": "the defect's own Si", "neighbours_in_r²SCAN": "1 H at 1.44 Å and 3 N at 1.68 Å", "Bader_charge_in_r²SCAN_e": 3.0, "against": "the line of Si_B(+1) in the same crystal", "shift_eV": {"r²SCAN": -2.19, "HSE06": -2.25, "PBEsol": -2.12}, "agreement_between_methods": "The three methods agree on the sign. They span 0.13 eV, or 6% of their mean size.", "parts_in_r²SCAN_eV": {"initial_state": -2.29, "screening": 0.1}, "alignment_and_images_included_in_r²SCAN_eV": -0.7, "reference_sites_in_r²SCAN": [{"neighbours": "4 N at 1.66 to 1.96 Å", "Bader_charge_e": 3.06}]}, {"line": "N 1s", "atom": "N5", "which": "the N whose bonds the defect changes most, or one of several such, which is on or near a site of its own, 1.7 Å from the nearest part of the defect", "neighbours_in_r²SCAN": "2 B at 1.43 Å and 1 Si at 1.68 Å", "Bader_charge_in_r²SCAN_e": -2.26, "against": "the line of N in the perfect crystal", "shift_eV": {"r²SCAN": -0.36, "HSE06": -0.37, "PBEsol": -0.35}, "agreement_between_methods": "The three methods agree on the sign. They span 0.02 eV, or 6% of their mean size.", "parts_in_r²SCAN_eV": {"initial_state": -0.39, "screening": 0.03}, "alignment_and_images_included_in_r²SCAN_eV": 0.1, "reference_sites_in_r²SCAN": [{"neighbours": "3 B at 1.45 Å", "Bader_charge_e": -2.22}]}, {"line": "N 1s", "atom": "N16", "which": "of the N at and around the defect, the one with the largest positive initial-state shift, which is on or near a site of its own, 2.9 Å from the nearest part of the defect", "neighbours_in_r²SCAN": "3 B at 1.45 to 1.46 Å", "Bader_charge_in_r²SCAN_e": -2.22, "against": "the line of N in the perfect crystal", "shift_eV": {"r²SCAN": 0.12, "HSE06": 0.12, "PBEsol": 0.11}, "agreement_between_methods": "The three methods agree on the sign. They span 0.01 eV, or 9% of their mean size.", "parts_in_r²SCAN_eV": {"initial_state": 0.18, "screening": -0.06}, "alignment_and_images_included_in_r²SCAN_eV": 0.1, "reference_sites_in_r²SCAN": [{"neighbours": "3 B at 1.45 Å", "Bader_charge_e": -2.22}]}], "structure_in_r²SCAN": {"shape": "One H lies between the sites, with 1 Si at 1.44 Å, 1 N at 2.09 Å and 3 B at 2.39 to 2.41 Å. One Si lies on a 3-fold site of B, with 1 H at 1.44 Å and 3 N at 1.68 Å. Those two atoms are 1.44 Å apart.", "largest_force_eV_per_Å": 0.03, "triplet_above_the_closed_shell_at_this_structure_and_k_point_eV": 5.16, "nearest_and_most_shifted_atoms": {"columns": "atom, x, y and z (Å from the defect's middle), Bader charge (e), and initial-state shift (eV; B 1s, N 1s and Si 2p) from its own site in the perfect crystal, or for one of the defect's own atoms from its reference", "rows": ["H1 -0.009 -0.003 0.721 -0.68 –", "Si2 0.009 0.003 -0.721 +3.00 -2.29", "N3 0.014 1.589 -1.261 -2.26 -0.39", "N4 1.387 -0.785 -1.256 -2.26 -0.38", "N5 -1.360 -0.787 -1.277 -2.26 -0.39", "N6 0.012 -0.017 2.812 -2.21 -0.10", "B7 0.012 1.425 2.639 +2.22 +0.07", "B8 -1.236 -0.738 2.638 +2.22 +0.07", "B9 1.260 -0.738 2.638 +2.22 +0.07", "B10 -1.282 -2.208 -1.175 +2.22 +0.09", "B11 -2.553 -0.008 -1.177 +2.22 +0.08", "B12 -1.258 2.232 -1.169 +2.22 +0.08", "B13 1.309 -2.207 -1.166 +2.22 +0.09", "B14 1.286 2.231 -1.166 +2.22 +0.08", "B15 2.580 -0.007 -1.164 +2.22 +0.08", "N16 0.014 -2.889 -1.110 -2.22 +0.18", "N17 -2.497 1.453 -1.112 -2.22 +0.18", "N18 2.525 1.453 -1.106 -2.22 +0.17"]}, "references": {"Si_B(+1)": "One Si lies 0.85 Å from a 3-fold site of B, with 4 N at 1.66 to 1.96 Å."}, "primitive_cell_Å": ["2.5040 0.0000 0.0000", "-1.2520 2.1685 0.0000", "0.0000 0.0000 6.6610"], "supercell_matrix": [[-2, 3, -1], [-2, 3, 1], [5, 3, -1]], "nearest_image_Å": 12.8}, "run_times": ["r²SCAN relaxation in VASP, with core levels and a triplet's single point, 2 runs (168 to 169 atoms): 327 to 424 s each on 16 vCPUs (AMD EPYC).", "r²SCAN relaxation of the perfect cell in VASP, with core levels (168 atoms): 107 s on 16 vCPUs (AMD EPYC).", "r²SCAN single point in VASP, and its Bader charges in critic2, 3 runs (168 to 169 atoms): 111 to 213 s each on 16 vCPUs (AMD EPYC, Intel Xeon).", "r²SCAN single points without a core hole and with each, in VASP, from a semilocal warm-up, 3 runs (168 to 169 atoms): 156 to 498 s each on 16 vCPUs (AMD EPYC, Intel Xeon).", "HSE06 single point without a core hole, in VASP, from a semilocal warm-up, 3 runs (168 to 169 atoms): 410 to 569 s each on 16 vCPUs (AMD EPYC, Intel Xeon).", "HSE06 single point with a core hole, in VASP, from a semilocal warm-up, 5 runs (168 to 169 atoms): 345 to 575 s each on 16 vCPUs (AMD EPYC, Intel Xeon).", "PBEsol single points without a core hole and with each, in VASP, from a semilocal warm-up, 3 runs (168 to 169 atoms): 129 to 171 s each on 16 vCPUs (AMD EPYC, Intel Xeon).", "PBEsol single point without a core hole, in VASP, from a semilocal warm-up (168 atoms): 57 s on 16 vCPUs (AMD EPYC)."]}